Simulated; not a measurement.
{"material": "amorphous Ge₂₂Sb₂₀Te₃₃Se₂₅", "family": "infrared chalcogenide glasses", "design": {"base": "Te", "second": "Se", "second_percent": 25, "third": "Sb", "third_percent": 20, "fourth": "Ge", "fourth_percent": 22}, "nominal_atomic_percent": {"Ge": 22.0, "Sb": 20.0, "Se": 25.0, "Te": 33.0}, "method": "One cell of this glass, which learned potentials quenched from the melt and DFT then relaxed. One cell's values scatter about the glass's. The melts were cooled under a load, which was chosen to bring six trial glasses near their measured densities. So fast a quench leaves more disorder than a real glass has, and the composition may really crystallise or unmix. VASP then calculated the cells in r²SCAN+rVV10 at one k-point, without spin. A cell counts as relaxed if no force is over 0.15 eV/Å. A learned potential proposes how the ions follow a strain or a field, and directions in which it slides are pinned. That can leave one cell's modulus a fifth too high. The moduli are Voigt's averages, an upper bound. Neighbours are counted within 0.4 Å of the sum of their covalent radii but not across four-membered rings, and their means are over the atoms. The mean bond length averages each kind of bond's median. The formation energy is from the elements' crystals and molecules, whose runs had their own cutoff and k-meshes, with no correction. The electrons' responses are plain r²SCAN's. The spectrum is of independent electrons on a finer mesh, with the empty bands raised by HSE06's shift. Tauc's line is fitted where α is 100,000 to 400,000 per cm. The index is at 1550 nm, from that spectrum alone. The index leaves out the defects' absorption, below the Tauc gap or under 0.25 eV in r²SCAN. A nearly gapless cell's index can be a fifth from the others'.", "check_against_measurements": {"summary": "Against measurements on chalcogenide films and glasses, this method's mean error, and its root-mean-square error in a change, were: density 3% low and 4% (32 cases, and 1 with no value); Young's modulus 14% low and 20% (32 cases); index 7% high and 11% (18 cases); dielectric constant κ 4% high and 24% (8 cases, and 2 with no value); Tauc gap 22% low and 29% (27 cases). Over amorphous materials of all sorts, they were 1% high and 2% for 50 bond lengths, and 1% high and 13% for 53 coordination numbers. Between like materials the Tauc gap did no better than predicting no change. There were too few cases to judge dielectric constant κ. No formation energy or thermal conductivity was compared.", "properties": {"density": {"bar": "met", "least_change_taken_as_resolved": "10%"}, "Young's modulus": {"bar": "missed, with an error in a change of 20%, against a bar of 13% and 44% for predicting no change", "least_change_taken_as_resolved": "22%"}, "refractive index": {"bar": "missed, with an error in a change of 11%, against a bar of 3.5% and 22% for predicting no change", "least_change_taken_as_resolved": "13%"}, "mean bond length": {"bar": "missed, with an error in a change of 2.7% among films, against a bar of 2% and 22% for predicting no change", "least_change_taken_as_resolved": "4%"}, "mean coordination number": {"bar": "missed, with an error in a change of 13% (15% among films), against a bar of 10% and 69% for predicting no change", "least_change_taken_as_resolved": "17%"}}, "failed": {"Tauc gap, between like materials": "an error in a change of 29%, against a bar of 9% and 24% for predicting no change"}}, "atoms_in_the_cell": {"Ge": 22, "Sb": 20, "Se": 25, "Te": 33}, "density_g_per_cm3": 5.361, "youngs_modulus_gpa": 23.701, "mean_coordination": 2.72, "mean_bond_length_angstrom": 2.702, "formation_energy_ev_per_atom": -0.06, "refractive_index": 4.064, "tauc_gap_ev": 0.9, "bulk_modulus_gpa": 18.731, "shear_modulus_gpa": 9.193, "hse06_gap_between_levels_at_gamma_ev": 0.908, "failures": ["It gave no response to a field. The electrons didn't reach self-consistency."], "structure_from_the_learned_potential": {"cubic_cell_side_angstrom": 14.656, "positions_angstrom": {"Ge": [[12.614, 6.94, 4.599], [13.766, 4.048, 12.504], [2.345, 12.284, 9.276], [4.645, 8.459, 4.179], [10.279, 10.324, 10.048], [3.875, 8.314, 7.52], [8.685, 1.525, 5.198], [8.51, 11.919, 14.402], [2.934, 9.126, 10.879], [3.154, 13.921, 1.943], [7.16, 2.291, 8.596], [9.969, 12.036, 4.58], [8.575, 13.619, 8.055], [0.263, 14.383, 7.956], [2.916, 1.25, 4.687], [6.028, 5.888, 6.407], [10.57, 13.071, 6.753], [10.735, 2.18, 8.089], [0.012, 14.246, 0.057], [9.166, 6.208, 9.706], [1.136, 3.46, 9.291], [6.915, 6.086, 13.076]], "Sb": [[9.522, 6.545, 7.022], [3.265, 2.138, 10.405], [7.102, 4.597, 1.922], [7.223, 9.981, 6.902], [5.319, 2.528, 5.048], [5.109, 1.854, 0.002], [0.799, 9.851, 3.193], [12.539, 2.496, 0.759], [4.545, 12.443, 13.0], [4.572, 9.057, 0.139], [11.89, 11.065, 1.835], [1.528, 7.128, 13.857], [11.174, 7.59, 12.6], [11.236, 3.121, 3.32], [9.299, 3.301, 11.923], [13.859, 10.44, 6.942], [13.67, 3.226, 6.443], [3.057, 5.132, 12.323], [11.805, 14.031, 12.376], [7.71, 10.03, 2.862]], "Se": [[13.095, 12.438, 13.971], [5.071, 4.645, 14.195], [13.686, 9.045, 1.522], [5.056, 4.701, 3.692], [4.23, 10.992, 10.051], [7.327, 11.853, 8.963], [11.034, 0.646, 6.01], [7.553, 11.866, 4.865], [7.148, 8.034, 4.563], [4.277, 10.147, 6.049], [3.669, 6.567, 5.94], [8.702, 3.381, 6.942], [8.943, 4.869, 13.971], [13.523, 0.508, 2.052], [9.528, 0.58, 9.588], [1.498, 12.514, 1.041], [6.548, 10.79, 13.143], [10.636, 9.842, 3.937], [7.486, 4.539, 10.302], [1.914, 8.318, 8.865], [1.245, 4.361, 7.063], [1.486, 11.788, 7.08], [7.082, 0.2, 6.657], [5.213, 13.732, 0.612], [4.463, 7.618, 11.837]], "Te": [[13.781, 11.919, 4.538], [1.6, 0.752, 12.331], [12.311, 6.104, 7.206], [13.592, 6.084, 14.283], [4.886, 3.631, 7.618], [1.354, 3.152, 13.783], [1.198, 9.828, 12.666], [2.711, 7.379, 1.739], [4.925, 10.746, 2.421], [13.726, 4.518, 3.737], [13.73, 1.866, 9.353], [12.328, 12.513, 8.538], [12.595, 9.194, 10.842], [6.091, 7.623, 8.674], [7.232, 0.99, 12.92], [3.09, 0.081, 8.4], [10.042, 13.576, 2.573], [9.549, 5.369, 3.343], [0.338, 0.811, 5.422], [5.633, 14.35, 11.135], [0.411, 7.926, 5.268], [3.77, 13.442, 4.399], [7.154, 1.74, 1.975], [8.612, 8.28, 11.254], [6.92, 7.651, 0.73], [10.088, 9.653, 0.091], [10.419, 1.08, 14.222], [0.432, 5.586, 10.668], [10.064, 9.318, 7.372], [11.338, 5.095, 10.703], [9.471, 12.562, 11.942], [0.59, 12.446, 11.11], [2.584, 1.795, 2.129]]}}, "structure_relaxed_by_dft": {"cubic_cell_side_angstrom": 14.682, "positions_angstrom": {"Ge": [[12.633, 6.951, 4.599], [13.686, 4.085, 12.586], [2.343, 12.323, 9.332], [4.671, 8.385, 4.133], [10.283, 10.399, 10.018], [3.873, 8.303, 7.487], [8.852, 1.469, 5.142], [8.463, 11.953, 14.449], [2.901, 9.164, 10.868], [3.192, 13.908, 1.901], [7.184, 2.174, 8.52], [10.022, 12.102, 4.557], [8.64, 13.597, 8.044], [0.215, 14.455, 8.048], [2.879, 1.205, 4.69], [6.006, 5.806, 6.391], [10.652, 13.058, 6.761], [10.749, 2.187, 8.13], [0.043, 14.29, 0.047], [9.158, 6.185, 9.681], [1.144, 3.463, 9.428], [6.816, 6.045, 13.054]], "Sb": [[9.6, 6.521, 6.983], [3.342, 2.173, 10.522], [7.155, 4.617, 1.918], [7.191, 9.994, 6.916], [5.322, 2.44, 4.996], [5.107, 1.927, 14.618], [0.845, 9.877, 3.132], [12.58, 2.508, 0.728], [4.552, 12.474, 13.016], [4.553, 9.077, 0.139], [11.96, 11.164, 1.778], [1.449, 7.204, 14.02], [11.087, 7.672, 12.618], [11.272, 3.098, 3.287], [9.291, 3.282, 11.907], [14.05, 10.421, 6.954], [13.637, 3.316, 6.573], [2.905, 5.228, 12.435], [11.761, 14.231, 12.46], [7.766, 10.011, 2.913]], "Se": [[13.081, 12.551, 13.971], [5.024, 4.652, 14.373], [13.759, 9.133, 1.425], [5.197, 4.729, 3.808], [4.24, 11.038, 10.095], [7.362, 11.852, 8.957], [11.182, 0.633, 6.066], [7.594, 11.908, 4.816], [7.225, 8.034, 4.577], [4.156, 10.072, 5.932], [3.656, 6.495, 5.976], [8.734, 3.365, 6.903], [8.881, 4.877, 13.933], [13.621, 0.56, 2.037], [9.527, 0.56, 9.586], [1.469, 12.521, 1.052], [6.571, 10.824, 13.079], [10.673, 9.902, 3.876], [7.494, 4.467, 10.28], [1.909, 8.343, 8.848], [1.23, 4.373, 7.191], [1.539, 11.917, 7.086], [7.178, 0.147, 6.586], [5.242, 13.72, 0.594], [4.39, 7.603, 11.813]], "Te": [[13.876, 11.889, 4.528], [1.684, 0.799, 12.487], [12.41, 6.245, 7.273], [13.609, 6.06, 14.449], [4.908, 3.51, 7.58], [1.205, 3.156, 13.897], [1.151, 9.94, 12.62], [2.834, 7.301, 1.786], [4.94, 10.703, 2.474], [13.768, 4.465, 3.851], [13.756, 1.882, 9.523], [12.351, 12.386, 8.584], [12.572, 9.184, 10.825], [6.102, 7.71, 8.69], [7.272, 0.975, 12.95], [3.027, 0.157, 8.484], [10.166, 13.7, 2.605], [9.722, 5.41, 3.149], [0.316, 0.885, 5.489], [5.638, 14.379, 11.155], [0.436, 7.917, 5.171], [3.773, 13.418, 4.373], [7.127, 1.77, 1.969], [8.596, 8.3, 11.218], [6.957, 7.7, 0.6], [10.067, 9.687, 0.107], [10.346, 1.09, 14.405], [0.386, 5.632, 10.769], [9.998, 9.286, 7.349], [11.323, 5.129, 10.748], [9.514, 12.64, 12.016], [0.448, 12.344, 11.056], [2.636, 1.775, 2.127]]}}, "run_times": ["melt and quench on a learned NEP in LAMMPS, and an anneal on PET-MAD-S 1.6, 6 runs (100 atoms): 1,140 to 1,193 s each on 4 vCPUs (AMD EPYC).", "r²SCAN+rVV10 relaxation in VASP, 6 runs (100 atoms): 392 to 7,864 s each on 16 vCPUs (AMD EPYC, Intel Xeon).", "r²SCAN response to a field in VASP, 2 runs (100 atoms): 3,398 to 4,295 s each on 16 vCPUs (AMD EPYC, Intel Xeon).", "r²SCAN+rVV10 force constants in VASP, 2 runs (100 atoms): 612 to 629 s each on 16 vCPUs (AMD EPYC).", "r²SCAN+rVV10 elastic constants in VASP, 6 runs (100 atoms): 1,032 to 2,612 s each on 16 vCPUs (AMD EPYC).", "HSE06 levels in VASP, 4 runs (100 atoms): 156 to 220 s each on 16 vCPUs (AMD EPYC, Intel Xeon).", "r²SCAN optical spectrum in VASP, 4 runs (100 atoms): 318 to 573 s each on 16 vCPUs (AMD EPYC, Intel Xeon).", "r²SCAN response to a field in VASP, with no result, 2 runs: 8,304 to 9,711 s each on 16 vCPUs (AMD EPYC)."]}